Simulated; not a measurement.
{"formula": "Pb5(PO4)3Br", "space_group": "P6_3/m", "property": "Raman spectrum", "method": {"name": "harmonic modes at Γ, from force constants, Born charges and Raman tensors by perturbation theory in r²SCAN, with Placzek's formula for a powder's areas at 532 nm and 300 K, off resonance", "program": "The DFT code, with our own scripts for the modes, their symmetries and their areas", "known_error": "In our tests on 40 insulators, half of 110 measured Raman lines were met within 1.4%, and nine in ten within 7%; none of those crystals had an imaginary mode at Γ."}, "notes": ["Strongest means of largest area. Widths aren't calculated, and a narrow line may stand taller.", "A mode whose frequency is imaginary or zero has no Raman strength.", "Only a few kinds of bond are examined in naming a mode's motion, so it may also stretch others.", "A negative frequency is an imaginary one.", "The vibrations are calculated without spin–orbit coupling, which can shift them with such heavy atoms.", "The remaining notes are on the crystal's structure and ground state.", "The gap in r²SCAN is typically 20 to 30% too narrow, by our tests.", "With spin–orbit coupling a gap in r²SCAN is usually too narrow, so it needn't be nearer the real one than the gap without."], "caution": "Some of these results are doubtful; see the notes after them.", "values": {"lines_allowed_by_symmetry": 32, "strongest_line_cm-1": null, "strongest_line_percent_of_area": null, "strongest_line_efficiency_1e-9_per_cm_per_sr": null, "total_efficiency_1e-9_per_cm_per_sr": null, "lines": [{"frequency_cm-1": -13, "symmetry": "E1g", "area_percent_of_strongest": null, "kinetic_energy_and_motion": "Pb 86%"}, {"frequency_cm-1": 45, "symmetry": "E1g", "area_percent_of_strongest": null, "kinetic_energy_and_motion": "Pb 88%"}, {"frequency_cm-1": 46, "symmetry": "E2g", "area_percent_of_strongest": null, "kinetic_energy_and_motion": "Pb 97%"}, {"frequency_cm-1": 47, "symmetry": "Ag", "area_percent_of_strongest": null, "kinetic_energy_and_motion": "Pb 94%"}, {"frequency_cm-1": 63, "symmetry": "E2g", "area_percent_of_strongest": null, "kinetic_energy_and_motion": "Pb 94%"}, {"frequency_cm-1": 74, "symmetry": "E1g", "area_percent_of_strongest": null, "kinetic_energy_and_motion": "O 60%, Pb 21%, P 20%; shifts PO₄ groups"}, {"frequency_cm-1": 89, "symmetry": "Ag", "area_percent_of_strongest": null, "kinetic_energy_and_motion": "Pb 76%, O 18%"}, {"frequency_cm-1": 103, "symmetry": "E2g", "area_percent_of_strongest": null, "kinetic_energy_and_motion": "Pb 64%, O 29%"}, {"frequency_cm-1": 109, "symmetry": "Ag", "area_percent_of_strongest": null, "kinetic_energy_and_motion": "Pb 97%"}, {"frequency_cm-1": 115, "symmetry": "E2g", "area_percent_of_strongest": null, "kinetic_energy_and_motion": "O 60%, Pb 28%"}, {"frequency_cm-1": 116, "symmetry": "E1g", "area_percent_of_strongest": null, "kinetic_energy_and_motion": "O 88%; turns PO₄ groups"}, {"frequency_cm-1": 136, "symmetry": "Ag", "area_percent_of_strongest": null, "kinetic_energy_and_motion": "O 74%, P 19%; shifts PO₄ groups"}, {"frequency_cm-1": 151, "symmetry": "Ag", "area_percent_of_strongest": null, "kinetic_energy_and_motion": "O 57%, Pb 23%, P 20%; shifts PO₄ groups"}, {"frequency_cm-1": 152, "symmetry": "E2g", "area_percent_of_strongest": null, "kinetic_energy_and_motion": "O 70%, P 19%; shifts PO₄ groups"}, {"frequency_cm-1": 169, "symmetry": "E1g", "area_percent_of_strongest": null, "kinetic_energy_and_motion": "O 95%; turns PO₄ groups"}, {"frequency_cm-1": 198, "symmetry": "Ag", "area_percent_of_strongest": null, "kinetic_energy_and_motion": "O 85%"}, {"frequency_cm-1": 214, "symmetry": "E2g", "area_percent_of_strongest": null, "kinetic_energy_and_motion": "O 74%, P 21%; shifts PO₄ groups"}, {"frequency_cm-1": 383, "symmetry": "E1g", "area_percent_of_strongest": null, "kinetic_energy_and_motion": "O 100%; bends PO₄ groups"}, {"frequency_cm-1": 408, "symmetry": "Ag", "area_percent_of_strongest": null, "kinetic_energy_and_motion": "O 99%; bends PO₄ groups"}, {"frequency_cm-1": 413, "symmetry": "E2g", "area_percent_of_strongest": null, "kinetic_energy_and_motion": "O 99%; bends PO₄ groups"}, {"frequency_cm-1": 536, "symmetry": "E2g", "area_percent_of_strongest": null, "kinetic_energy_and_motion": "O 70%, P 30%; bends PO₄ groups"}, {"frequency_cm-1": 544, "symmetry": "E1g", "area_percent_of_strongest": null, "kinetic_energy_and_motion": "O 77%, P 23%; bends PO₄ groups"}, {"frequency_cm-1": 545, "symmetry": "Ag", "area_percent_of_strongest": null, "kinetic_energy_and_motion": "O 73%, P 26%; bends PO₄ groups"}, {"frequency_cm-1": 573, "symmetry": "Ag", "area_percent_of_strongest": null, "kinetic_energy_and_motion": "O 74%, P 25%; bends PO₄ groups"}, {"frequency_cm-1": 574, "symmetry": "E2g", "area_percent_of_strongest": null, "kinetic_energy_and_motion": "O 78%, P 22%; bends PO₄ groups"}, {"frequency_cm-1": 904, "symmetry": "Ag", "area_percent_of_strongest": null, "kinetic_energy_and_motion": "O 78%, P 22%; stretches P–O"}, {"frequency_cm-1": 911, "symmetry": "E2g", "area_percent_of_strongest": null, "kinetic_energy_and_motion": "O 82%, P 18%; stretches P–O"}, {"frequency_cm-1": 944, "symmetry": "Ag", "area_percent_of_strongest": null, "kinetic_energy_and_motion": "O 80%, P 20%; stretches P–O"}, {"frequency_cm-1": 945, "symmetry": "E2g", "area_percent_of_strongest": null, "kinetic_energy_and_motion": "O 76%, P 24%; stretches P–O"}, {"frequency_cm-1": 987, "symmetry": "E1g", "area_percent_of_strongest": null, "kinetic_energy_and_motion": "O 56%, P 44%; stretches P–O antisymmetrically"}, {"frequency_cm-1": 1031, "symmetry": "E2g", "area_percent_of_strongest": null, "kinetic_energy_and_motion": "O 55%, P 45%; stretches P–O antisymmetrically"}, {"frequency_cm-1": 1041, "symmetry": "Ag", "area_percent_of_strongest": null, "kinetic_energy_and_motion": "O 55%, P 45%; stretches P–O antisymmetrically"}], "optical_modes_by_where_symmetry_allows_them": {"Raman": "12Ag + 8E1g + 12E2g", "infrared": "8Au + 12E1u", "neither Raman nor infrared": "8Bg + 13Bu + 9E2u"}, "mean_electronic_permittivity": 4.19}, "structure": {"cell": {"a": 10.145, "c": 7.323}, "sites": [["Pb", "4f", "1/3", "2/3", 0.0063], ["Pb", "6h", 0.265, 0.0129, 0.25], ["P", "6h", 0.4139, 0.3765, 0.25], ["O", "6h", 0.1345, 0.6465, 0.25], ["O", "6h", 0.5335, 0.1261, 0.25], ["O", "12i", 0.0919, 0.3643, 0.5798], ["Br", "2b", 0, 0, 0]], "relaxed_in": "r²SCAN", "starting_structure": "a calculated one from the Materials Cloud three-dimensional crystals database, as copied in the data set Massive Atomic Diversity"}, "ground_state": {"method": "r²SCAN", "program": "dft", "energy_above_hull_meV_per_atom": 0, "magnetic_order": "none"}, "notes_on_the_results": {"notes": ["Its lines under 50 cm⁻¹ aren't counted among the strongest, in the shares or in the efficiencies. They lie close to the laser's own line, and their areas go nearly as the inverse square of an unsure frequency. As calculated, and in percent of the strongest line above 50 cm⁻¹, those areas are 59 at 45, 9 at 46 and 182 at 47 cm⁻¹.", "By the unsettled areas, the line of largest area above 50 cm⁻¹, at 74 cm⁻¹ and of symmetry E1g, has an efficiency of 83.8 × 10⁻⁹ per cm and steradian, and 16% of the area of all the lines above 50 cm⁻¹. Together, they have 519 × 10⁻⁹ per cm and steradian.", "The line at 944 cm⁻¹ is 85% as strong as the strongest, so a small error could make them change places.", "No strongest line or area counts as a value, since the structure is unstable as calculated.", "For the three strongest lines above 50 cm⁻¹ by the unsettled areas, the sites with at least 15% of the kinetic energy are: O3 (52%) and P (20%) in the E1g line at 74 cm⁻¹; O3 (55%), O1 (24%) and P (20%) in the Ag line at 944 cm⁻¹; Pb1 (71%) and Pb2 (26%) in the Ag line at 109 cm⁻¹. An element's sites are numbered in the structure's order.", "An imaginary frequency means that in r²SCAN the crystal would distort along that vibration. Moving the atoms along the vibration at 45i cm⁻¹ would lower the space group to P6_3.", "An imaginary mode, Au at 45i cm⁻¹, isn't Raman-active, and so isn't among the lines.", "Its harmonic spectrum, by frozen waves, has a mode of 46i cm⁻¹ at M, so the crystal may distort at 0 K, and all of this is for the undistorted structure.", "The remaining notes are on the crystal's structure and ground state.", "The ground state's band edges weren't searched for again with spin–orbit coupling, so its gap with that may be too wide."]}, "run_times": {"this_property": ["r²SCAN DFPT Γ-point phonons, permittivity and Born charges with their ground state (42 atoms, 36 k-points, further k-points of its own for the field's response): 9.8 min on 16 vCPUs (Intel Xeon).", "r²SCAN DFPT Raman tensors and χ⁽²⁾ with their ground state (42 atoms, 12 k-points, 36-point k-mesh for the density and further k-points of its own for the field's response): 5.4 min on 16 vCPUs (Intel Xeon).", "Together these used 4.1 vCPU-hours."]}}